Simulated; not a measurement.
{"formula": "Ba4Pd4In", "space_group": "P4_2/n", "property": "Bader charges", "method": {"name": "r²SCAN, with Bader's analysis of the density", "program": "our DFT code", "known_error": "In our tests on over 100 crystals, our DFT code's and VASP's mean charges of an element differed by 0.01 e in the median, and by about 0.3 e at most, in perchlorates, where our DFT code's match a calculation with all the electrons."}, "notes": ["A Bader charge is not an oxidation state: in a salt it's usually smaller, and in an alloy it also counts how the atoms share the space.", "Our own script averages the atoms' charges, and gives any maximum of the density on a bond between two like atoms of a non-metal or metalloid to those atoms.", "Electrons between the atoms, as in an electride, count as an atom's unless the density has a maximum there."], "values": {"mean_charges_e": {"Ba": 1.14, "Pd": -1.16, "In": 0.07}, "mean_basin_volumes_Å3": {"Ba": 30.6, "Pd": 32.9, "In": 26.2}}, "structure": {"origin_choice": 2, "cell": {"a": 9.412, "c": 6.322}, "sites": [["Ba", "8g", 0.0334, 0.6859, 0.1034], ["Pd", "8g", 0.0161, 0.3687, 0.4145], ["In", "2a", 0.25, 0.25, 0.25]], "relaxed_in": "r²SCAN", "starting_structure": "a calculated one from the Alexandria database"}, "ground_state": {"method": "r²SCAN", "program": "our DFT code", "energy_above_hull_meV_per_atom": 89, "magnetic_order": "none"}, "run_times": {"this_property": ["Our DFT code, r²SCAN single point with Bader charges (18 atoms, 160 k-points): 37 s on 16 vCPUs (Intel Xeon)."]}}